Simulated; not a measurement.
{"formula": "KHo(CO3)2", "space_group": "C2/c", "property": "vacancy", "of": {"defect": "O vacancy", "site": ["O", "8f", 0.2329, 0.0221, 0.6193], "charge": 0}, "method": {"name": "r²SCAN supercell, relaxed in a fixed cell", "program": "our DFT code", "known_error": "In 25 pure metals the vacancy's energy was 0.3 eV from the measured one on average and up to 1.1 eV off, and O's in twelve oxides 0.8 eV and up to 1.9; no alloy or metallic compound was checked, and of magnetic compounds only two oxides, whose O vacancies were 0.3 and 0.9 eV too high."}, "notes": ["It is in a supercell of 100 atoms that repeats every 10.3 Å.", "The 4f electrons of Ho are held in the core, so a vacancy's electrons or holes can't change their number here. If they do in the real crystal, the vacancy takes less energy.", "In the compound the chemical potential of O is at most its element's, and wherever it is lower, the vacancy costs less by as much.", "Only the neutral defect was calculated, though in a crystal with a gap a charged one may cost less.", "An element's sites are numbered in the order in which the structure lists them.", "The remaining notes are on the crystal's structure and ground state.", "Ho is calculated as trivalent, with its 4f electrons held in the core, so their moment and levels are left out. Its PAW file is pslibrary's, regenerated with an added f projector that was set by agreement with VASP.", "The gap in r²SCAN is usually too narrow, but the 4f levels that are left out, above all Pr's and Tb's, can really lie inside a wide gap, and make the real one narrower still."], "values": {"formation_energy_with_its_atom_put_in_its_element_eV": 4.76, "the_same_with_no_atom_moved_eV": 5.02, "element_as": "O₂ molecules", "change_of_net_moment_without_4f_moments_muB": 0.0}, "structure": {"cell": {"a": 8.352, "b": 9.504, "c": 6.882, "beta": 110.04}, "sites": [["K", "4e", 0, 0.1221, 0.25], ["Ho", "4e", 0, 0.5928, 0.25], ["C", "8f", 0.2304, 0.3747, 0.2533], ["O", "8f", 0.0835, 0.3824, 0.1033], ["O", "8f", 0.1742, 0.2315, 0.7264], ["O", "8f", 0.2329, 0.0221, 0.6193]], "relaxed_in": "r²SCAN", "starting_structure": "a calculated one from the Materials Project"}, "ground_state": {"method": "r²SCAN", "program": "our DFT code", "energy_above_hull_meV_per_atom": 0, "magnetic_order_without_4f_moments": "none"}, "notes_on_the_results": {"notes": ["Of the sites that DFT relaxed, the cheapest is O3.", "Relaxing moves the nearest atom, C, by 0.20 Å inwards.", "The crystal's gap in r²SCAN is 4.99 eV, and the vacancy leaves 2.0 electrons in it, about 1.3 eV above the valence band.", "A learned potential (PET-OMat) gave DFT its first guesses. It also pushed the atoms around this vacancy to look for other minima, and the lowest that it reached in that way led DFT to the same energy as another starting structure. Also relaxed: O1, 0.15 eV higher (its largest move is C's 0.53 Å, its shortest new contact is C–Ho at 2.74 Å and its highest filled level lies about 1.5 eV above the valence band); O2, 0.23 eV higher (its largest move is C's 0.31 Å, its shortest new contact is C–Ho at 3.07 Å and its highest filled level lies about 1.3 eV above the valence band)."]}, "run_times": {"this_property": ["The learned potential PET-OMat, relaxations of a supercell with a vacancy (99 atoms, 3 defect positions): 5.3 min on 16 vCPUs (AMD EPYC).", "Our DFT code, r²SCAN relaxation in a fixed cell, 7 runs (8 k-points): from 54 s (100 atoms, 5 steps) to 2.5 min (99 atoms, 11 steps) on 16 vCPUs (Intel Xeon), summing to 12 min.", "Our DFT code, r²SCAN single point, 16 runs (99 atoms): from 43 s (8 k-points) to 1.9 min (8 k-points, spin-polarised) on 16 vCPUs (Intel Xeon), summing to 21 min.", "Our DFT code, r²SCAN single point, 2 runs (20 atoms): 13 s (40 k-points) and 22 s (90 k-points) on 4 vCPUs (Intel Xeon).", "Together these used 10 vCPU-hours.", "Its runs, timed or not, include those on the perfect crystal, but not any shared ones behind its element's energy."]}}